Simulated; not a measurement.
{"formula": "Na2MgSi5O12", "space_group": "P2/c", "property": "point defect", "of": {"defect": "Mg on Na's site", "site": ["Na", "2e", 0, 0.052, 0.25]}, "method": {"name": "DD-RSH-CAM supercell at one k-point, with the atoms held where r²SCAN left them after a search in PBEsol, and corrected for its size", "program": "VASP 6.6.1, with our DFT code for the band gap and the permittivities, and pydefect 0.10.1 for the correction"}, "notes": ["Charges from +1 to −1 were calculated, in a supercell of 120 atoms whose images lie 10.1 Å apart. There, at one mean-value k-point, away from Γ, VASP relaxed twelve defect structures with PBEsol, and then, with r²SCAN, the best at each charge that the defect held. A relaxation stops, often at its first step in the second functional, once it is predicted to gain under 4 meV more in the first or 8 meV in the second, and that gain is counted. One that runs out of steps may have up to 50 meV left. The size correction (after Kumagai and Oba) uses a static permittivity of 6.5 to 7.7 by axis. Of two sites it is on the one that is lowest at a charge of +1, by 0.04 eV in PBEsol. Its other charges were started only there, and on another site its levels may differ.", "This Mg has its usual valence at a charge of +1, so at −1 the last electrons may be trapped on the host's atoms beside it, or lie in its own 3s shell. Only the nearest neighbours are listed, so longer bonds may be left out.", "In our tests on nine oxides of Zn, Cd or main-group metals, DD-RSH-CAM's gap was always wider than the measured one, by 0.7 eV on average. So this gap may be too wide, and levels may lie nearer one edge or both than is given.", "The remaining notes are on the crystal's structure and ground state.", "The gap in r²SCAN is typically 20 to 30% too narrow, by our tests."], "caution": "Some of these results are doubtful; see the notes after them.", "values": {"host_band_gap_eV": 9.44, "stable_charges": null, "transition_levels": [{"charges": "+1/-1", "above_valence_band_eV": null, "below_conduction_band_eV": null}]}, "structure": {"cell": {"a": 5.272, "b": 8.629, "c": 9.236, "beta": 104.62}, "sites": [["Na", "2e", 0, 0.052, 0.25], ["Na", "2f", 0.5, 0.4571, 0.25], ["Mg", "2e", 0, 0.6553, 0.25], ["Si", "2f", 0.5, 0.8469, 0.25], ["Si", "4g", 0.1989, 0.3351, 0.4628], ["Si", "4g", 0.3182, 0.1515, 0.0448], ["O", "4g", 0.0854, 0.2472, 0.0924], ["O", "4g", 0.1929, 0.4942, 0.9018], ["O", "4g", 0.2606, 0.1558, 0.8621], ["O", "4g", 0.3004, 0.307, 0.6439], ["O", "4g", 0.3168, 0.0151, 0.6243], ["O", "4g", 0.3994, 0.2336, 0.3872]], "relaxed_in": "r²SCAN", "starting_structure": "a measured one from the Crystallography Open Database"}, "ground_state": {"method": "r²SCAN", "program": "our DFT code", "energy_above_hull_meV_per_atom": 13, "magnetic_order": "none"}, "notes_on_the_results": {"notes": ["VASP then ran DD-RSH-CAM on two of the defect's structures and on the perfect cell, with the atoms held. Those are the states that were stable in r²SCAN or might become so, and the hybrid hasn't tested any other charge. The valence-band top is the perfect cell's highest level, moved by r²SCAN's step from its k-point to the true top, and the gap of 9.4 eV is DD-RSH-CAM's by our DFT code. DD-RSH-CAM's share of exact exchange falls from 100% at short range to 37% at long range, which is the inverse of the crystal's electronic permittivity, and is half way between at 0.3 Å.", "The study in r²SCAN has these doubts. At a charge of −1, but for the move of the conduction-band bottom to HSE06's, electrons are bound hardly more deeply than in the perfect crystal, if at all, and may lie on the host. So that charge isn't counted. Whether a charge more negative than 0 is stable isn't known, since that turns on an energy that this method can't give. The hybrid ran only on its structures, so a level beside a charge of −1 isn't settled here either.", "As the Fermi level rises through the gap, the defect's charge seems to go from +1 to −1. (+1/−1) isn't settled: at a charge of 0, the search for a trapped electron found only one that has at most a quarter of its orbital on any one atom, and whose depth this method can't give. Such a carrier can still be a small polaron that one atom shares with its neighbours. By r²SCAN or r²SCAN+rVV10, with the self-interaction taken out, most that we examined had over two thirds of their orbital on seven atoms. Whatever that state's energy, the charges +1 and −1 cross 7.89 eV above the valence-band top and 1.55 eV below the conduction-band bottom, so the donor level is at least that deep. The charge of −1 may not be stable at all, since the state at a charge of 0 may lie lower.", "Counting from the valence-band top, the study from r²SCAN's energies, in HSE06's gap of 7.0 eV, has (+1/−1) unsettled at 6.15 eV. Not all of that study's levels are settled.", "At a charge of +1, it has 8 O at 2.17 to 2.72 Å, where Na had 8 O at 2.33 to 2.67 Å. At a charge of −1, it has 7 O at 2.10 to 2.51 Å, where Na had 8 O at 2.33 to 2.67 Å (of which 1 O is now 2.88 Å away).", "At a charge of −1 the extra electrons spread widely from each of the search's usual starting structures that settled in PBEsol, whose conduction band lies too low. So four distorted starting structures were relaxed again at a k-point where that band lies 0.71 eV higher. The lowest structure that kept those electrons localised was relaxed in r²SCAN at the usual k-point, and kept them there too."], "on_the_method": {"known_error": "This sort of defect wasn't checked systematically, but donors' levels deeper than 0.1 eV were 0.4 eV from measured ones on average, and anion vacancies' 0.2 eV."}}, "run_times": {"this_property": ["Our DFT code, r²SCAN DFPT permittivity and Born charges with their ground state (40 atoms, 24 k-points, further k-points of its own for the field's response): 18 s on 16 vCPUs (AMD EPYC).", "Our DFT code, RPA@r²SCAN dielectric matrix at one q-point with its ground state (40 atoms, 2 k-points, 1,696 empty bands, 150 eV screening cutoff): 1.9 min on 16 vCPUs (Intel Xeon).", "Our DFT code, DD-RSH-CAM single point (40 atoms, 16 k-points): 77 s on 16 vCPUs (AMD EPYC).", "Our DFT code, DD-RSH-CAM's screened stand-in single point with band energies (40 atoms, 16 k-points, bands at 1 k-point): 91 s on 16 vCPUs (AMD EPYC).", "Our DFT code, r²SCAN single point (40 atoms, 24 k-points): 16 s on 4 vCPUs (AMD EPYC).", "Our DFT code, HSE06 single point with band energies (40 atoms, 16 k-points, bands at 1 k-point): 2.4 min on 16 vCPUs (Intel Xeon).", "Our DFT code, r²SCAN single point with band energies (40 atoms, 54 k-points, bands at 4 k-points): 10 s on 16 vCPUs (Intel Xeon).", "Our DFT code, r²SCAN DFPT Γ-point phonons, permittivity and Born charges with their ground state (40 atoms, 24 k-points, further k-points of its own for the field's response): 1.7 min on 16 vCPUs (AMD EPYC).", "pydefect, finite-size charge corrections, 19 runs: 2 to 4 s each on 4 vCPUs (AMD EPYC), summing to 61 s.", "Its runs, timed or not, include those on the perfect crystal, and the semilocal search for the defect's structures."]}}